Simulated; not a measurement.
{"formula": "KPu(SO4)2", "space_group": "P-1", "property": "magnetic ordering temperature, exchange couplings and magnons", "method": {"name": "r²SCAN+U (U = 1 eV on Pu) fit to collinear orders' energies, with a classical Monte Carlo", "program": "The DFT code and UppASD 6.0.2", "known_error": "Our tests had too few crystals with such spins to give its error."}, "notes": ["These values belong to the calculated collinear order, which may well not be the real one, and another order would have others.", "The couplings are from the energies of collinear orders, with the relaxed crystal held. 18 runs were made, in cells of up to 48 atoms. The k-meshes have 16 to 32 points.", "The Curie–Weiss temperature is much rougher than an ordering temperature, and can have the wrong sign where couplings compete.", "With the same couplings, quantum spins S would have mean-field and Curie–Weiss temperatures (S + 1)/S times as large as these classical ones.", "With a U the couplings and magnons may still be too strong. Classical spins order too low, which can hide that in the temperature.", "The remaining notes are on the crystal's structure and ground state.", "r²SCAN+U can choose the wrong magnetic order, or give one to a crystal that really has none."], "caution": "Some of these results are doubtful; see the notes after them.", "structure": {"cell": {"a": 5.408, "b": 6.964, "c": 8.429, "alpha": 86.37, "beta": 87.78, "gamma": 88.08}, "sites": [["K", "2i", 0.2446, 0.1519, 0.3168], ["Pu", "2i", 0.1866, 0.3151, 0.8006], ["S", "2i", 0.2605, 0.6708, 0.4279], ["S", "2i", 0.2796, 0.8029, 0.9517], ["O", "2i", 0.0349, 0.801, 0.4183], ["O", "2i", 0.1174, 0.6428, 0.916], ["O", "2i", 0.1691, 0.884, 0.0969], ["O", "2i", 0.2416, 0.5365, 0.2999], ["O", "2i", 0.2656, 0.5744, 0.5874], ["O", "2i", 0.2884, 0.9496, 0.8181], ["O", "2i", 0.4662, 0.2748, 0.0208], ["O", "2i", 0.484, 0.7874, 0.3973]], "relaxed_in": "r²SCAN+U (U = 1 eV on Pu)", "starting_structure": "a guess, made by putting other elements into another crystal's structure, and relaxing or resizing it with learned potentials"}, "values": {"curie_temperature_K": null}, "ground_state": {"method": "r²SCAN+U", "program": "dft", "energy_above_hull_meV_per_atom": 0, "magnetic_order": "ferromagnetic", "kind_of_order_is_decided_in_this_method": false}, "notes_on_the_results": {"notes": ["Because of the f moments of Pu, none of the figures below is given as a value.", "They are fitted to E = −Σ J e·e over pairs of unit vectors, so a positive J favours parallel spins. There are 7 couplings, out to 6.4 Å, which take in those of longer bonds. Of the couplings, 3 are too small to tell from none, and taken as none. The fit misses the energies by 0.01 meV per spin, where those energies span 0.52 meV per spin. The spins are Pu 5.0 μB, by the orders' net moments. Spin–orbit coupling is left out, and the functional describes the f moments of Pu badly, so what follows may be far from the truth.", "The chief couplings in meV, each with the first atom's number of such neighbours: Pu–Pu +0.16 (1 at 4.72 Å), +0.13 (2 at 5.41 Å), +0.08 (1 at 5.93 Å), +0.05 (1 at 6.43 Å).", "All of one atom's couplings add up to: Pu +0.55 meV.", "In the model this order is stable against every small turn, so no spiral, canting or other order lies lower.", "In a classical Monte Carlo (UppASD) it orders at 0.93 K, against 2.1 K in mean field. In one direction its order has next to no stiffness, since its layers or chains are hardly coupled or since couplings cancel, and a lone layer or chain of such spins never quite orders. So the Monte Carlo's figure is only an estimate: the temperature at which the order spreads across the finite sample that was simulated, or across one of its layers. Whether and where the real crystal orders would depend on its anisotropy and on quantum fluctuations, which are left out. The Curie–Weiss temperature is +2.1 K for these classical spins.", "Magnons, by UppASD's linear spin-wave theory without anisotropy: their band is 0.40 meV wide, and some spins twist almost freely, at least in one direction, so no stiffness is given for the long waves.", "The remaining notes are on the crystal's structure and ground state.", "The ground state's moments on plutonium are the spins alone, without the orbital moments that spin–orbit coupling brings. The real moments on plutonium, and their order, may be quite different, or they may vanish.", "The magnetic order is undecided, since the lowest states are too close to rank with confidence."]}, "run_times": {"this_property": ["r²SCAN+U single point, 18 runs (spin-polarised): from 42 s (48 atoms, 3×3×3 k-mesh) to 2.2 min (48 atoms, 16 k-points) on 16 vCPUs, summing to 26 min.", "UppASD, classical Heisenberg Monte Carlo temperature scan with the model's ground state and spin waves (2 spins and 5 couplings per cell, supercells of some thousands of spins): 25 s on 16 vCPUs (AMD EPYC).", "Together these used 6.9 vCPU-hours."]}}